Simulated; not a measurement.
{"title": "On α-AlF₃(01-12) with one added AlF₃ unit, one Al atom takes 2 I in exchange for the surface's halide", "sort": "ligand exchange", "process": "A model of a step in thermal atomic layer etching. Materials and reagents are varied systematically, so this pair needn't be a known or workable etch.", "surface": "α-AlF₃(01-12) with one added AlF₃ unit. The reacting atom is the added Al. It starts with 5 F as neighbours, of which 1 F is terminal.", "notation": "Each energy is that of its equation's right side less the left, so it's negative where energy is released. What isn't in square brackets is a gas.", "series": [{"series": "On fluorides and fluorinated surfaces, a metal atom takes 2 I in exchange for the surface's halide", "what_changes": "the surface", "here": "α-AlF₃(01-12) with one added AlF₃ unit"}, {"series": "On surfaces of AlF₃, a metal atom takes 2 I in exchange for the surface's halide", "what_changes": "the face or the site", "here": "α-AlF₃(01-12) with one added AlF₃ unit"}, {"series": "On α-AlF₃(01-12) with one added AlF₃ unit, one Al atom takes 2 of an anionic ligand in exchange for the surface's halide", "what_changes": "the ligand", "here": "I"}, {"series": "On α-AlF₃(01-12) with one added AlF₃ unit, one Al atom takes one I after another", "what_changes": "their number", "here": 2}], "method": {"slab": "The slab was cut from the crystal, at r²SCAN+rVV10's lattice, as a stoichiometric and nonpolar one whose ending the learned potential PET-MAD chose. Both its sides were relaxed in r²SCAN+rVV10 before its lowest atoms were held. One formula unit was then put on top, in the lowest place that the potential found, as a model of a rough surface. For this record DFT relaxed all but the 56 held atoms of the slab's 196 (Al₄₉F₁₄₇), in a periodic cell of 13.87 by 13.87 Å at 88° (1.92 nm²) that is 32.5 Å high.", "dft": "Plane-wave PAW DFT in our DFT code, with a cutoff of 570 eV (around which the plane waves fade out), the Γ point alone, Gaussian smearing of 0.02 eV and a dipole correction. Each gas is one molecule in a box, at the same cutoff. Structures were converged on r²SCAN+rVV10's own forces, to 0.03 eV/Å unless a doubt says otherwise, by our optimiser, in which a learned potential only chooses the next point. Each energy is then a single point with a search for lower electronic states, magnetic ones included. The values in HSE06-D3(BJ), rev-vdW-DF2, RPBE and ωB97M-V are such single points on r²SCAN+rVV10's structures, and not those methods' own minima or saddles. RPBE has no dispersion term, so can put a state that dispersion binds, as it does a large adsorbed molecule, far too high.", "search": "Each changed surface was searched with the potential PET-MAD-S 1.6, learned from r²SCAN without spin, with D3(BJ) added, in 144 to 528 relaxations from random starts, short hot dynamics, ligands placed anew and hops of anions. Only forms in which every ligand is whole and bonded to the reacting atom, and no other metal atom has moved by over 1.6 Å, were counted. Those counts include a deeper search, from new starts and with more moves of anions, for the surface with 2 I on its Al atom and 2 F fewer and the surface without its Al atom and 3 F. The vacancy was also searched without the limit on moves, which gained 0.1 eV at most. Molecules' shapes and spins were searched with the learned potential OrbMol-v2. DFT relaxed the lowest one or few of each, and its own lowest is given. A lower form may exist.", "crystal": "The bulk crystal is AlF₃ in the space group R-3c, relaxed in r²SCAN+rVV10, with a 5×5×5 mesh of k-points."}, "known_errors": ["This sort missed our check against the temperatures at which chlorosilanes and TiCl₄ begin to etch fluoride powders, which tests only an order. Over 17 cases, the energy of an atom's whole removal from one flat face in r²SCAN+rVV10 put 28 of 38 like pairs (74%) in the measured order, where the mark was 75% and chance gives 50%. Those cases rest on seven slabs, and no other ligand or sort of surface was tested.", "A search with twice the effort and another seed led DFT to a form of one of the changed surfaces over 0.1 eV lower in 11 of 46 repeated cases (by up to 1.33 eV). Those repeats were made without any deeper search. On halides, slabs with 1.5 to 2.1 times the atoms changed 12 cases' energies by 0.076 eV on average (2.1% of their mean size), and by at most 0.22. VASP, on the same structures and where it found the same total moments, changed 26 cases' energies by 0.035 eV on average (1.3% of their mean size), and by at most 0.18. A finer k-mesh changed 24 cases' energies by 0.007 eV on average (0.2% of their mean size), and by at most 0.08.", "With two or more ligands on the atom, one search alone can miss a far lower form. ", "Molecules and crystals passed our check of the changes between like cases, against measured or tabulated enthalpies, which include the vibrations that these energies lack. r²SCAN+rVV10's mean errors, with their shares of the enthalpies' mean size, were 0.17 eV (5%) for 19 sublimations of halides, 0.10 eV (9%) for 13 gaseous dimers and adducts, 0.31 eV (33%) for 9 gas reactions that each exchange two to four F for Cl (half of it from InF₃ alone) and 0.33 eV (35%) for 4 reactions that form gaseous acetylacetonates. In the first two groups its values mostly lie above the enthalpies. On r²SCAN+rVV10's structures the four shares were 4, 8, 50 and 52% in HSE06-D3(BJ); 11, 10, 39 and 46% in rev-vdW-DF2; 43, 42, 41 and 53% in RPBE; 4, 5, 35 and 24% in ωB97M-V.", "Energies are electronic ones, extrapolated to no smearing, with no zero-point, thermal or entropy terms and no spin–orbit coupling. They hold for this slab and coverage, and the slab's size wasn't varied for this case.", "These are differences between minima. No barrier was calculated, nor any decomposition of the ligands, and each gas is the one written molecule, though some would condense or form larger ones."], "values": [{"quantity": "energy to take up the last ligand from its acid", "definition": "[the surface with 1 I on its Al atom and 1 F fewer] + HI → [the surface with 2 I on its Al atom and 2 F fewer] + HF", "eV": {"r²SCAN+rVV10": 0.63, "HSE06-D3(BJ)": 0.4, "rev-vdW-DF2": 0.56, "RPBE": 0.75, "ωB97M-V": 0.56}, "agreement": "The 4 methods with dispersion agree on the sign, and span 0.23 eV, or 37% of r²SCAN+rVV10's value. RPBE, without dispersion, has the same sign as r²SCAN+rVV10."}, {"quantity": "energy for the atom to leave with its ligands", "definition": "[the surface with 2 I on its Al atom and 2 F fewer] → [the surface without its Al atom and 3 F] + AlFI₂", "eV": {"r²SCAN+rVV10": 3.02, "HSE06-D3(BJ)": 2.86, "rev-vdW-DF2": 2.48, "RPBE": 1.15, "ωB97M-V": 2.95}, "agreement": "The 4 methods with dispersion agree on the sign, and span 0.54 eV, or 18% of r²SCAN+rVV10's value. RPBE, without dispersion, has the same sign as r²SCAN+rVV10."}, {"quantity": "energy for the atom to leave as its plain halide", "definition": "[the starting surface] → [the surface without its Al atom and 3 F] + AlF₃", "eV": {"r²SCAN+rVV10": 3.51, "HSE06-D3(BJ)": 3.19, "rev-vdW-DF2": 2.85, "RPBE": 1.82, "ωB97M-V": 3.32}, "agreement": "The 4 methods with dispersion agree on the sign, and span 0.66 eV, or 19% of r²SCAN+rVV10's value. RPBE, without dispersion, has the same sign as r²SCAN+rVV10."}, {"quantity": "energy of the whole removal from this site", "definition": "[the starting surface] + 2 HI → [the surface without its Al atom and 3 F] + AlFI₂ + 2 HF", "eV": {"r²SCAN+rVV10": 4.15, "HSE06-D3(BJ)": 3.6, "rev-vdW-DF2": 3.54, "RPBE": 2.37, "ωB97M-V": 3.97}, "agreement": "The 4 methods with dispersion agree on the sign, and span 0.61 eV, or 15% of r²SCAN+rVV10's value. RPBE, without dispersion, has the same sign as r²SCAN+rVV10."}, {"quantity": "energy of the whole removal from the bulk crystal", "definition": "[one Al atom's share of the bulk crystal] + 2 HI → AlFI₂ + 2 HF", "eV": {"r²SCAN+rVV10": 4.07, "HSE06-D3(BJ)": 3.54, "rev-vdW-DF2": 3.52, "RPBE": 2.37, "ωB97M-V": 3.91}, "agreement": "The 4 methods with dispersion agree on the sign, and span 0.55 eV, or 14% of r²SCAN+rVV10's value. RPBE, without dispersion, has the same sign as r²SCAN+rVV10."}, {"quantity": "dimerisation energy of the product", "definition": "2 AlFI₂ → (AlFI₂)₂", "eV": {"r²SCAN+rVV10": -1.94, "HSE06-D3(BJ)": -1.87, "rev-vdW-DF2": -1.64, "RPBE": -1.23, "ωB97M-V": -1.88}, "agreement": "The 4 methods with dispersion agree on the sign, and span 0.30 eV, or 15% of r²SCAN+rVV10's value. RPBE, without dispersion, has the same sign as r²SCAN+rVV10."}, {"quantity": "energy to take up the last ligand from another reagent", "definition": "[the surface with 1 I on its Al atom and 1 F fewer] + SiI₄ → [the surface with 2 I on its Al atom and 2 F fewer] + SiFI₃", "eV": {"r²SCAN+rVV10": 0.06, "HSE06-D3(BJ)": 0.03, "rev-vdW-DF2": 0.06, "RPBE": 0.27, "ωB97M-V": -0.02}, "agreement": "The 4 methods with dispersion lie on both sides of zero, and span 0.08 eV. RPBE, without dispersion, has the same sign as r²SCAN+rVV10."}, {"quantity": "energy of the whole removal from this site by that reagent", "definition": "[the starting surface] + 2 SiI₄ → [the surface without its Al atom and 3 F] + AlFI₂ + 2 SiFI₃", "eV": {"r²SCAN+rVV10": 3.01, "HSE06-D3(BJ)": 2.85, "rev-vdW-DF2": 2.54, "RPBE": 1.4, "ωB97M-V": 2.82}, "agreement": "The 4 methods with dispersion agree on the sign, and span 0.47 eV, or 16% of r²SCAN+rVV10's value. RPBE, without dispersion, has the same sign as r²SCAN+rVV10."}], "notes": ["In the search for the surface with 2 I on its Al atom and 2 F fewer, the learned potential met a form 0.37 eV below its own lowest, in which a ligand was no longer bonded to the reacting atom, and which DFT didn't calculate. That form was passed over, so the state may be metastable.", "With 2 I, the Al atom has moved 3.3 Å from its site."], "states": {"about": "All of these are r²SCAN+rVV10's, unless a key names another method. An atom's number is its place in the cell, and a bonded neighbour is any atom within about 1.3 times the sum of the covalent radii. A slab's gap and edges are those of the whole thin slab at its k-points, surface states and underside included, so they aren't the material's own. Where a molecule has no bound empty level, its LUMO is a state of its box. The dipole is the whole cell's, and is positive where its positive end is on top. Numbers differ from state to state. Positions are those of the reacting atom, its ligands and their bonded neighbours, or of the atoms around a vacancy, with the vacuum along +z.", "each": [{"state": "the starting surface", "formula": "Al₄₉F₁₄₇", "bonded_neighbours_Å": {"Al193": "F195 1.63, F181 1.83, F196 1.84, F194 1.84, F183 1.85"}, "bonds_that_tie_it_to_the_surface_Å": {"Al193": [1.83, 1.84, 1.84, 1.85]}, "bader_charges_e": {"Al193": 2.64}, "gap_eV": {"r²SCAN+rVV10": 6.67, "HSE06-D3(BJ)": 8.11}, "band_edges_from_the_vacuum_eV": {"r²SCAN+rVV10": {"highest_filled": -9.94, "lowest_empty": -3.27}, "HSE06-D3(BJ)": {"highest_filled": -11.13, "lowest_empty": -3.02}}, "dipole_e_Å": 0.18, "positions_Å": "F181 3.50 0.83 16.38; F183 1.04 3.36 16.57; Al193 2.30 2.06 16.99; F194 1.07 0.82 16.41; F195 2.34 2.02 18.61; F196 3.59 3.25 16.41"}, {"state": "the surface with 1 I on its Al atom and 1 F fewer", "formula": "Al₄₉IF₁₄₆", "other_starts_relaxed_by_dft_lie_higher_by_eV": [0.27, 0.29, 0.29], "bonded_neighbours_Å": {"Al193": "F181 1.84, F195 1.86, F194 1.86, F183 1.87, I196 2.44"}, "bonds_that_tie_it_to_the_surface_Å": {"Al193": [1.84, 1.86, 1.86, 1.87]}, "ligands'_bonds_to_metal_atoms_Å": ["I: I196–Al193 2.44"], "rise_from_its_starting_place_Å": 0.05, "bader_charges_e": {"Al193": 2.55, "I196": -0.73}, "gap_eV": {"r²SCAN+rVV10": 4.31, "HSE06-D3(BJ)": 5.03}, "dipole_e_Å": 0.34}, {"state": "the surface with 2 I on its Al atom and 2 F fewer", "formula": "Al₄₉I₂F₁₄₅", "other_starts_relaxed_by_dft_lie_higher_by_eV": [0.05, 0.05, 0.11], "bonded_neighbours_Å": {"Al192": "F194 1.80, F193 1.93, F179 1.93, I196 2.46, I195 2.68"}, "bonds_that_tie_it_to_the_surface_Å": {"Al192": [1.8, 1.93, 1.93]}, "ligands'_bonds_to_metal_atoms_Å": ["I: I195–Al17 2.72, I195–Al192 2.68", "I: I196–Al192 2.46"], "rise_from_its_starting_place_Å": 0.25, "bader_charges_e": {"Al192": 2.47, "I195": -0.68, "I196": -0.73, "sum over the ligands": -1.41}, "gap_eV": {"r²SCAN+rVV10": 4.12, "HSE06-D3(BJ)": 4.82}, "band_edges_from_the_vacuum_eV": {"r²SCAN+rVV10": {"highest_filled": -7.2, "lowest_empty": -3.08}, "HSE06-D3(BJ)": {"highest_filled": -7.65, "lowest_empty": -2.83}}, "dipole_e_Å": 0.39, "positions_Å": "Al17 7.40 0.32 14.67; F179 6.87 3.62 16.55; Al192 5.54 2.39 17.24; F193 4.33 1.07 16.51; F194 4.45 3.50 16.35; I195 7.42 0.49 17.39; I196 5.01 2.89 19.59"}, {"state": "HI", "formula": "HI", "bonded_neighbours_Å": {"H1": "I2 1.61"}, "bader_charges_e": {"H1": -0.06, "I2": 0.06}}, {"state": "HF", "formula": "HF", "bonded_neighbours_Å": {"H1": "F2 0.92"}, "bader_charges_e": {"H1": 0.72, "F2": -0.72}}, {"state": "the surface without its Al atom and 3 F", "formula": "Al₄₈F₁₄₄", "bonded_neighbours_Å": {"F180": "Al35 1.66", "F192": "Al45 1.66", "Al45": "F192 1.66, F173 1.84, F169 1.84, F182 1.85, F174 1.86, F168 1.90", "Al34": "F150 1.73, F173 1.76, F149 1.76, F148 1.76, F152 1.76", "Al47": "F146 1.73, F65 1.75, F169 1.76, F145 1.76, F175 1.76", "F182": "Al16 1.76, Al45 1.85", "Al16": "F101 1.73, F102 1.75, F100 1.76, F182 1.76, F103 1.76"}, "gap_eV": {"r²SCAN+rVV10": 6.76, "HSE06-D3(BJ)": 8.2}, "dipole_e_Å": 0.0, "positions_Å": "Al16 -2.95 3.88 14.53; Al34 3.98 3.88 14.53; Al45 0.55 3.86 14.92; Al47 0.38 0.41 14.53; F180 3.59 0.81 16.50; F182 -1.21 4.09 14.41; F192 0.24 4.27 16.49"}, {"state": "AlFI₂", "formula": "AlI₂F", "bonded_neighbours_Å": {"Al1": "F2 1.64, I4 2.44, I3 2.44"}, "bader_charges_e": {"Al1": 2.34, "F2": -0.88, "I3": -0.73, "I4": -0.73}, "homo_lumo_gap_eV": {"r²SCAN+rVV10": 5.0, "HSE06-D3(BJ)": 5.48}, "positions_Å": "Al1 8.34 8.23 7.78; F2 9.07 8.56 6.36; I3 6.93 6.25 7.93; I4 8.72 9.75 9.65"}, {"state": "AlF₃", "formula": "AlF₃", "bonded_neighbours_Å": {"Al1": "F4 1.63, F3 1.63, F2 1.63"}, "bader_charges_e": {"Al1": 2.6, "F4": -0.87}}, {"state": "(AlFI₂)₂", "formula": "Al₂I₄F₂", "bonded_neighbours_Å": {"Al1": "F6 1.81, F2 1.81, I3 2.45, I4 2.45", "Al5": "F2 1.81, F6 1.81, I8 2.45, I7 2.45"}, "bader_charges_e": {"Al1": 2.4, "Al5": 2.4, "F6": -0.93, "I8": -0.74}}, {"state": "SiI₄", "formula": "SiI₄", "bonded_neighbours_Å": {"Si1": "I5 2.44, I3 2.44, I2 2.44, I4 2.44"}, "bader_charges_e": {"Si1": 2.04, "I5": -0.51}}, {"state": "SiFI₃", "formula": "SiI₃F", "bonded_neighbours_Å": {"Si1": "F2 1.58, I5 2.42, I3 2.42, I4 2.42"}, "bader_charges_e": {"Si1": 2.5, "F2": -0.87, "I5": -0.54}}]}, "run_times": ["r²SCAN+rVV10 relaxation in our DFT code, with the learned potential PET-MAD choosing the steps, 11 runs (192 to 196 atoms): 80 to 358 s each on 16 vCPUs (AMD EPYC, Intel Xeon).", "r²SCAN+rVV10 single point in our DFT code, with a search for lower electronic states, 11 runs (192 to 196 atoms): 100 to 257 s each on 16 vCPUs (AMD EPYC, Intel Xeon).", "search for low forms with the learned potential PET-MAD and D3(BJ), 7 runs (192 to 196 atoms): 2,255 to 7,269 s each on 16 vCPUs (AMD EPYC, Intel Xeon).", "search for low forms with the learned potential PET-MAD and D3(BJ) (196 atoms): 4,768 s on 32 vCPUs (AMD EPYC).", "rev-vdW-DF2 single point in our DFT code, with a search for lower electronic states, 5 runs (192 to 196 atoms): 68 to 164 s each on 16 vCPUs (AMD EPYC, Intel Xeon).", "RPBE single point in our DFT code, with a search for lower electronic states, 5 runs (192 to 196 atoms): 53 to 156 s each on 16 vCPUs (AMD EPYC, Intel Xeon).", "HSE06-D3(BJ) single point in our DFT code, with a search for lower electronic states, 2 runs (196 atoms): 17 to 18 s each on one H200.", "ωB97M-V single point in our DFT code, with a search for lower electronic states, 2 runs (196 atoms): 51 to 52 s each on one H200.", "HSE06-D3(BJ) single point in our DFT code, with a search for lower electronic states, 3 runs (192 to 196 atoms): 418 to 455 s each on 16 vCPUs (AMD EPYC).", "ωB97M-V single point in our DFT code, with a search for lower electronic states, 3 runs (192 to 196 atoms): 1,727 to 4,774 s each on 16 vCPUs (AMD EPYC, Intel Xeon).", "search for a molecule's low forms with the learned potential OrbMol-v2, 7 runs (2 to 7 atoms): 9 to 21 s each on 8 vCPUs (AMD EPYC, Intel Xeon).", "r²SCAN+rVV10 relaxation of a molecule in our DFT code, with the learned potential OrbMol-v2 choosing the steps, 7 runs (2 to 8 atoms): 12 to 24 s each on 16 vCPUs (AMD EPYC).", "r²SCAN+rVV10 single point of a molecule in our DFT code, with a search for lower electronic states, 6 runs (2 to 5 atoms): 29 to 56 s each on 8 vCPUs (AMD EPYC).", "rev-vdW-DF2 single point of a molecule in our DFT code, with a search for lower electronic states, 6 runs (2 to 5 atoms): 18 to 45 s each on 8 vCPUs (AMD EPYC, Intel Xeon).", "RPBE single point of a molecule in our DFT code, with a search for lower electronic states, 6 runs (2 to 5 atoms): 9 to 13 s each on 8 vCPUs (AMD EPYC).", "HSE06-D3(BJ) single point of a molecule in our DFT code, with a search for lower electronic states, 4 runs (2 to 4 atoms): 19 to 28 s each on 8 vCPUs (AMD EPYC).", "ωB97M-V single point of a molecule in our DFT code, with a search for lower electronic states, 4 runs (2 to 4 atoms): 63 to 90 s each on 8 vCPUs (AMD EPYC).", "r²SCAN+rVV10 single point of a molecule in our DFT code, with a search for lower electronic states (8 atoms): 26 s on 16 vCPUs (AMD EPYC).", "rev-vdW-DF2 single point of a molecule in our DFT code, with a search for lower electronic states (8 atoms): 25 s on 16 vCPUs (AMD EPYC).", "RPBE single point of a molecule in our DFT code, with a search for lower electronic states (8 atoms): 11 s on 16 vCPUs (AMD EPYC).", "HSE06-D3(BJ) single point of a molecule in our DFT code, with a search for lower electronic states, 3 runs (5 to 8 atoms): 11 to 17 s each on one H200.", "ωB97M-V single point of a molecule in our DFT code, with a search for lower electronic states, 3 runs (5 to 8 atoms): 18 to 24 s each on one H200.", "r²SCAN+rVV10 single point of the bulk crystal in our DFT code, with a search for lower electronic states (8 atoms): 4 s on 16 vCPUs (AMD EPYC).", "rev-vdW-DF2 single point of the bulk crystal in our DFT code, with a search for lower electronic states (8 atoms): 4 s on 16 vCPUs (AMD EPYC).", "RPBE single point of the bulk crystal in our DFT code, with a search for lower electronic states (8 atoms): 3 s on 16 vCPUs (AMD EPYC).", "HSE06-D3(BJ) single point of the bulk crystal in our DFT code, with a search for lower electronic states (8 atoms): 42 s on 16 vCPUs (AMD EPYC).", "ωB97M-V single point of the bulk crystal in our DFT code, with a search for lower electronic states (8 atoms): 23 s on one H200."]}